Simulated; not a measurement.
{"formula": "La3Y13O24", "space_group": "C2", "property": "Seebeck coefficient against doping and temperature", "of": {"carriers": "holes"}, "method": {"name": "Boltzmann equation at a constant relaxation time, on r²SCAN's bands with spin–orbit coupling", "program": "The DFT code and BoltzTraP2 26.3.1", "known_error": "In our only tests with gaps over 1 eV in r²SCAN, on three oxides and TiCoSb, whose gaps reach 2.2 eV, it fell short of all 14 measured coefficients, typically by a third."}, "notes": ["BoltzTraP2 interpolated the bands from 164 k-points that symmetry leaves distinct, and misses further points near the edges by about 1 meV.", "Each mass is that of one parabolic band with as many holes and the same conductivity or Seebeck coefficient.", "The values without an axis are for grains of all orientations side by side. In so low a symmetry the axes are the conductivity's principal ones, which are found anew at each doping and temperature.", "While one sign of carrier conducts, the coefficient depends on how the relaxation time changes with energy, and not on its length. The second set of values has scattering in proportion to the density of states, which in doped crystals missed measurements by more, nearly always falling short, and sometimes had the wrong sign.", "The highest power factor is sought among the dopings of 10¹⁷ to 10²¹ per cm³ that give the coefficient the carriers' own sign, and leave the Fermi level within 0.5 eV of the gap.", "Doping only moves the Fermi level in the static crystal's bands, which is crude at 10²¹ per cm³. Phonon drag and polarons are left out, and whether the crystal can be so doped or so heated isn't calculated.", "The remaining notes are on the crystal's structure and ground state.", "The gap in r²SCAN is typically 20 to 30% too narrow, by our tests."], "structure": {"cell": {"a": 15.157, "b": 10.759, "c": 10.746, "beta": 134.78}, "sites": [["La", "2a", 0, 0, 0], ["La", "4c", 0.2199, 0.5264, 0.9707], ["Y", "2a", 0, 0.4899, 0], ["Y", "2b", 0, 0.0599, 0.5], ["Y", "2b", 0, 0.5624, 0.5], ["Y", "4c", 0.0048, 0.7742, 0.2538], ["Y", "4c", 0.0065, 0.2806, 0.2618], ["Y", "4c", 0.2191, 0.0282, 0.4716], ["Y", "4c", 0.2476, 0.7792, 0.7123], ["Y", "4c", 0.2492, 0.2751, 0.7792], ["O", "4c", 0.0971, 0.406, 0.7005], ["O", "4c", 0.0968, 0.6467, 0.9926], ["O", "4c", 0.098, 0.9076, 0.4873], ["O", "4c", 0.1056, 0.153, 0.2232], ["O", "4c", 0.1229, 0.1422, 0.771], ["O", "4c", 0.1275, 0.9043, 0.9759], ["O", "4c", 0.1298, 0.636, 0.478], ["O", "4c", 0.131, 0.4204, 0.2822], ["O", "4c", 0.1329, 0.3649, 0.0162], ["O", "4c", 0.134, 0.6855, 0.7497], ["O", "4c", 0.1421, 0.1761, 0.5242], ["O", "4c", 0.1487, 0.8749, 0.2736]], "relaxed_in": "r²SCAN", "starting_structure": "a guess, made by putting other elements into another crystal's structure, and relaxing or resizing it with learned potentials"}, "values": {"net_doping_per_cm3": [1e+18, 1e+19, 1e+20, 1e+21], "seebeck_coefficient_microvolt_per_K": {"300 K": [674, 476, 278, 79], "600 K": [727, 528, 330, 132], "900 K": [771, 573, 375, 180]}, "seebeck_coefficient_with_scattering_by_density_of_states_microvolt_per_K": {"300 K": [639, 441, 246, 66], "600 K": [701, 503, 304, 105], "900 K": [738, 540, 342, 142]}, "seebeck_coefficient_by_axis_microvolt_per_K": {"best conducting": {"300 K": [663, 465, 267, 86], "600 K": [728, 529, 330, 127], "900 K": [764, 566, 367, 170]}, "second": {"300 K": [686, 488, 289, 71], "600 K": [715, 516, 318, 118], "900 K": [758, 559, 361, 165]}, "third": {"300 K": [677, 479, 280, 82], "600 K": [750, 552, 354, 168], "900 K": [808, 609, 412, 222]}}, "conductivity_over_relaxation_time_1e18_per_ohm_m_s": {"300 K": [0.0064, 0.064, 0.63, 5.0], "600 K": [0.0042, 0.042, 0.41, 3.4], "900 K": [0.0028, 0.028, 0.28, 2.4]}, "conductivity_over_relaxation_time_by_axis_1e18_per_ohm_m_s": {"best conducting": {"300 K": [0.0082, 0.082, 0.8, 6.6], "600 K": [0.0053, 0.053, 0.52, 4.3], "900 K": [0.0035, 0.035, 0.34, 2.9]}, "second": {"300 K": [0.0076, 0.075, 0.75, 5.8], "600 K": [0.005, 0.05, 0.48, 3.7], "900 K": [0.0032, 0.031, 0.31, 2.5]}, "third": {"300 K": [0.0034, 0.034, 0.33, 2.6], "600 K": [0.0024, 0.024, 0.24, 2.0], "900 K": [0.0019, 0.019, 0.19, 1.7]}}, "fermi_level_below_the_valence_band_top_eV": {"300 K": [-0.15, -0.09, -0.03, 0.06], "600 K": [-0.35, -0.23, -0.11, 0.03], "900 K": [-0.57, -0.39, -0.21, -0.02]}, "conductivity_mass_in_electron_masses": {"300 K": [4.4, 4.4, 4.5, 5.6], "600 K": [6.7, 6.7, 6.8, 8.4], "900 K": [9.9, 9.9, 10, 12]}, "seebeck_mass_in_electron_masses": {"300 K": [4.1, 4.1, 4.0, 2.8], "600 K": [3.1, 3.0, 3.0, 2.6], "900 K": [2.9, 2.9, 2.8, 2.7]}, "highest_power_factor_over_relaxation_time_1e10_W_per_m_K2_s": {"300 K": 6.1, "600 K": 6.9, "900 K": 7.8}, "doping_at_that_power_factor_per_cm3": {"300 K": 3e+20, "600 K": 5e+20, "900 K": 9e+20}, "seebeck_coefficient_at_that_power_factor_microvolt_per_K": {"300 K": 183, "600 K": 194, "900 K": 193}, "gap_of_these_bands_eV": 4.17}, "ground_state": {"method": "r²SCAN", "program": "dft", "energy_above_hull_meV_per_atom": 17, "magnetic_order": "none"}, "notes_on_the_results": {"notes": ["The bands have a gap of 4.17 eV, against a gap of 4.19 eV without spin–orbit coupling. r²SCAN puts empty f bands too low and filled ones too high, so these results would be unreliable if the narrow f bands of La lay near a band edge, which this calculation doesn't tell.", "Within 0.3 eV of their top, the valence bands have maxima at the zone-boundary point k = (0, 1, 0) (one valley), at a point near k = (0.46, 0, −0.6) (one valley, in one spin–orbit branch, 0.15 eV lower), at a point near k = (0, 0.75, 0) (one valley, in one spin–orbit branch, 0.17 eV lower), at the zone-boundary point k = (0, 1, 0) (one valley, 0.19 eV lower) and further off at other points. Here k is in the reciprocal axes of the conventional cell. Valleys with a barrier of under 15 meV between them count as one. Where the coupling parts the spins, a valley that is named for a point may lie beside it."]}, "run_times": {"this_property": ["r²SCAN+SOC single point with band energies, 4 runs (40 atoms, 24 k-points): from 4.0 min (bands at 71 k-points) to 6.5 min (bands at 38 k-points) on 16 vCPUs (Intel Xeon), summing to 20 min.", "BoltzTraP2, band interpolation and Boltzmann transport (40 atoms, 70 bands, 164 irreducible k-points): 7 s on 4 vCPUs (AMD EPYC).", "BoltzTraP2, band interpolation and search for valleys (40 atoms, 70 bands, 164 irreducible k-points): 2 s on 4 vCPUs (AMD EPYC).", "Together these used 5.3 vCPU-hours."]}}